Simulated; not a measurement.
{"material": "amorphous Hf₀.₇Ga₀.₃O₁.₅₉N₀.₁₈ on GaN", "family": "amorphous insulators on GaN and silicon carbide", "design": {"channel": "GaN", "host": "Hf", "guest": "Ga", "share": 0.3, "nitrogen": 0.1}, "what": "one periodic stack of amorphous Hf₀.₇Ga₀.₃O₁.₅₉N₀.₁₈ and GaN(0001), with two interfaces", "formula": "Ga132Hf28H18N128O71", "method": "Quenched from the melt with the learned potential PET-MAD, and partly relaxed in r²SCAN with the channel's inner planes held. The barriers use this stack's line-up, HSE06 edges for the channel, and dielectric-dependent PBE0 edges for the vibrating glass. The channel is two mirrored halves, whose backs are capped with hydrogen and face each other across a gap.", "check_against_measurements": {"summary": "Barriers for holes were compared with 18 photoemission values from three groups, mostly of simple oxides on GaN. A change of insulator within one group's values was 0.63 eV off, against 1.03 eV for predicting no change, but among the metal oxides alone it was hardly better than predicting no change. Barriers for electrons failed the same check (1.6 eV off, no better than no change), and oxynitrides, the interface's own dipole and the other properties are unchecked.", "properties": {"barrier for holes": {"bar": "missed, with an error in a change of 0.63 eV, where 0.5 was allowed and predicting no change gives 1.03", "least_change_taken_as_resolved": "0.65 eV"}}, "failed": {"barrier for electrons": "an error in a change of 1.63 eV, against a bar of 0.50 and 1.60 for predicting no change"}}, "known_limit": "Against 12 measured cases on GaN and SiC, ten of this method's conduction edges were within about 0.8 eV, as often high as low. MgO's was about 3 eV too low, and that of an oxide of Al and Ti 1.5 eV too high. So a change in the barrier for electrons between insulators was no better than predicting none.", "caveats": ["By our own rule, a cell is partly crystallised if its cations' strongest Bragg peak is over half a perfect crystal's. Glassy ones have 0.15 to 0.4 of it, and some lie between.", "The hybrid's gaps of these glasses can miss those of real films by about 2 eV either way. Silica's is 9.9 eV against a measured 8.9 (Afanas'ev and Stesmans, 2000), and MgO's barriers on GaN are 2.3 eV for holes and 0.1 for electrons, against a measured 1.2 and 2.8 (Supardan and colleagues, 2019)."], "against_photoemission": "This very pair wasn't compared. In the check's HfO₂ on GaN, the barrier for holes is 0.31 eV above the median of 2 series of measurements (whose values span 1.3 eV). Nitrogen moves the valence edge, and this design may miss by another amount.", "quench_ps": 13.8, "partly_crystallised": false, "strongest_bragg_peak_of_the_cations": 0.323, "barriers_ev": {"electrons": 1.642, "holes": 0.356}, "r2scan_gap_at_one_k_point_ev": 1.883, "largest_force_left_ev_angstrom": 0.062, "structure_from_learned_potential": {"lattice_angstrom": [[9.567, 5.524, 0.0], [-9.567, 5.524, 0.0], [0.0, 0.0, 44.828]], "sites_fractional": [["Ga", 0.9986, 0.4934, 0.6245], ["Ga", 0.1629, 0.8285, 0.6253], ["Ga", 0.0028, 0.9979, 0.6269], ["Ga", 0.1632, 0.327, 0.6236], ["Ga", 0.3317, 0.6664, 0.6246], ["Ga", 0.3335, 0.1649, 0.6264], ["Ga", 0.5007, 0.4982, 0.623], ["Ga", 0.6625, 0.8287, 0.627], ["Ga", 0.5005, 0.9993, 0.6295], ["Ga", 0.6667, 0.3317, 0.6255], ["Ga", 0.8291, 0.6644, 0.6229], ["Ga", 0.8278, 0.1598, 0.6246], ["N", 0.1644, 0.6629, 0.611], ["N", 0.332, 0.9963, 0.613], ["N", 0.167, 0.1631, 0.6114], ["N", 0.3299, 0.4974, 0.6114], ["N", 0.4985, 0.8334, 0.6123], ["N", 0.4982, 0.3302, 0.611], ["N", 0.6634, 0.6661, 0.6099], ["N", 0.8328, 0.9928, 0.6126], ["N", 0.663, 0.1627, 0.6113], ["N", 0.834, 0.4984, 0.6116], ["N", 0.9992, 0.8316, 0.6109], ["N", 0.9974, 0.3272, 0.6104], ["Ga", 0.1665, 0.6664, 0.5676], ["Ga", 0.334, 0.9996, 0.5689], ["Ga", 0.1668, 0.1655, 0.5678], ["Ga", 0.3327, 0.4999, 0.5676], ["Ga", 0.5005, 0.8345, 0.5685], ["Ga", 0.4997, 0.3323, 0.5677], ["Ga", 0.6661, 0.6673, 0.5671], ["Ga", 0.8334, 0.9985, 0.5685], ["Ga", 0.6655, 0.1655, 0.5682], ["Ga", 0.8332, 0.4994, 0.5677], ["Ga", 0.0005, 0.8339, 0.5677], ["Ga", 0.9994, 0.3324, 0.5673], ["N", 0.0, 0.5, 0.5537], ["N", 0.1667, 0.8333, 0.5537], ["N", 0.0, 0.0, 0.5537], ["N", 0.1667, 0.3333, 0.5537], ["N", 0.3333, 0.6667, 0.5537], ["N", 0.3333, 0.1667, 0.5537], ["N", 0.5, 0.5, 0.5537], ["N", 0.6667, 0.8333, 0.5537], ["N", 0.5, 0.0, 0.5537], ["N", 0.6667, 0.3333, 0.5537], ["N", 0.8333, 0.6667, 0.5537], ["N", 0.8333, 0.1667, 0.5537], ["Ga", 0.0, 0.5, 0.51], ["Ga", 0.1667, 0.8333, 0.51], ["Ga", 0.0, 0.0, 0.51], ["Ga", 0.1667, 0.3333, 0.51], ["Ga", 0.3333, 0.6667, 0.51], ["Ga", 0.3333, 0.1667, 0.51], ["Ga", 0.5, 0.5, 0.51], ["Ga", 0.6667, 0.8333, 0.51], ["Ga", 0.5, 0.0, 0.51], ["Ga", 0.6667, 0.3333, 0.51], ["Ga", 0.8333, 0.6667, 0.51], ["Ga", 0.8333, 0.1667, 0.51], ["N", 0.1667, 0.6667, 0.4957], ["N", 0.3333, 1.0, 0.4957], ["N", 0.1667, 0.1667, 0.4957], ["N", 0.3333, 0.5, 0.4957], ["N", 0.5, 0.8333, 0.4957], ["N", 0.5, 0.3333, 0.4957], ["N", 0.6667, 0.6667, 0.4957], ["N", 0.8333, 1.0, 0.4957], ["N", 0.6667, 0.1667, 0.4957], ["N", 0.8333, 0.5, 0.4957], ["N", 0.0, 0.8333, 0.4957], ["N", 1.0, 0.3333, 0.4957], ["Ga", 0.1667, 0.6667, 0.4521], ["Ga", 0.3333, 1.0, 0.4521], ["Ga", 0.1667, 0.1667, 0.4521], ["Ga", 0.3333, 0.5, 0.4521], ["Ga", 0.5, 0.8333, 0.4521], ["Ga", 0.5, 0.3333, 0.4521], ["Ga", 0.6667, 0.6667, 0.4521], ["Ga", 0.8333, 1.0, 0.4521], ["Ga", 0.6667, 0.1667, 0.4521], ["Ga", 0.8333, 0.5, 0.4521], ["Ga", 0.0, 0.8333, 0.4521], ["Ga", 1.0, 0.3333, 0.4521], ["N", 0.0, 0.5, 0.4378], ["N", 0.1667, 0.8333, 0.4378], ["N", 0.0, 0.0, 0.4378], ["N", 0.1667, 0.3333, 0.4378], ["N", 0.3333, 0.6667, 0.4378], ["N", 0.3333, 0.1667, 0.4378], ["N", 0.5, 0.5, 0.4378], ["N", 0.6667, 0.8333, 0.4378], ["N", 0.5, 0.0, 0.4378], ["N", 0.6667, 0.3333, 0.4378], ["N", 0.8333, 0.6667, 0.4378], ["N", 0.8333, 0.1667, 0.4378], ["Ga", 0.0, 0.5, 0.3942], ["Ga", 0.1667, 0.8333, 0.3942], ["Ga", 0.0, 0.0, 0.3942], ["Ga", 0.1667, 0.3333, 0.3942], ["Ga", 0.3333, 0.6667, 0.3942], ["Ga", 0.3333, 0.1667, 0.3942], ["Ga", 0.5, 0.5, 0.3942], ["Ga", 0.6667, 0.8333, 0.3942], ["Ga", 0.5, 0.0, 0.3942], ["Ga", 0.6667, 0.3333, 0.3942], ["Ga", 0.8333, 0.6667, 0.3942], ["Ga", 0.8333, 0.1667, 0.3942], ["N", 0.1667, 0.6667, 0.3799], ["N", 0.3333, 1.0, 0.3799], ["N", 0.1667, 0.1667, 0.3799], ["N", 0.3333, 0.5, 0.3799], ["N", 0.5, 0.8333, 0.3799], ["N", 0.5, 0.3333, 0.3799], ["N", 0.6667, 0.6667, 0.3799], ["N", 0.8333, 1.0, 0.3799], ["N", 0.6667, 0.1667, 0.3799], ["N", 0.8333, 0.5, 0.3799], ["N", 0.0, 0.8333, 0.3799], ["N", 1.0, 0.3333, 0.3799], ["H", 0.3333, 1.0, 0.3571], ["H", 0.1667, 0.1667, 0.3571], ["H", 0.3333, 0.5, 0.3571], ["H", 0.5, 0.8333, 0.3571], ["H", 0.6667, 0.6667, 0.3571], ["H", 0.6667, 0.1667, 0.3571], ["H", 0.8333, 0.5, 0.3571], ["H", 0.0, 0.8333, 0.3571], ["H", 1.0, 0.3333, 0.3571], ["Ga", 0.9986, 0.4972, 0.0051], ["Ga", 0.1598, 0.8265, 0.9991], ["Ga", 0.9988, 0.9965, 0.0019], ["Ga", 0.1581, 0.3278, 0.0013], ["Ga", 0.3293, 0.6652, 0.9985], ["Ga", 0.3326, 0.1689, 0.0], ["Ga", 0.498, 0.4996, 0.0021], ["Ga", 0.6614, 0.8333, 0.9989], ["Ga", 0.497, 0.0021, 0.9997], ["Ga", 0.6695, 0.3354, 0.0009], ["Ga", 0.8311, 0.668, 0.9983], ["Ga", 0.8318, 0.1642, 0.9993], ["N", 0.1665, 0.6675, 0.0155], ["N", 0.3275, 0.9976, 0.0126], ["N", 0.1657, 0.1645, 0.015], ["N", 0.3283, 0.4973, 0.0139], ["N", 0.4973, 0.835, 0.0135], ["N", 0.5013, 0.3339, 0.0148], ["N", 0.665, 0.6685, 0.0136], ["N", 0.8294, 0.9957, 0.0138], ["N", 0.6647, 0.1654, 0.0141], ["N", 0.831, 0.5036, 0.0146], ["N", 0.9968, 0.8291, 0.0145], ["N", 0.9955, 0.3275, 0.0164], ["Ga", 0.1679, 0.6679, 0.0584], ["Ga", 0.3324, 0.9993, 0.0573], ["Ga", 0.1669, 0.1665, 0.0583], ["Ga", 0.3324, 0.5001, 0.0578], ["Ga", 0.4998, 0.8334, 0.0574], ["Ga", 0.5004, 0.3332, 0.0582], ["Ga", 0.6673, 0.6678, 0.0576], ["Ga", 0.8323, 0.9994, 0.0576], ["Ga", 0.6667, 0.1663, 0.0578], ["Ga", 0.8324, 0.501, 0.0583], ["Ga", 0.9997, 0.8322, 0.0579], ["Ga", 0.9995, 0.3317, 0.059], ["N", 0.0, 0.5, 0.0722], ["N", 0.1667, 0.8333, 0.0722], ["N", 0.0, 0.0, 0.0722], ["N", 0.1667, 0.3333, 0.0722], ["N", 0.3333, 0.6667, 0.0722], ["N", 0.3333, 0.1667, 0.0722], ["N", 0.5, 0.5, 0.0722], ["N", 0.6667, 0.8333, 0.0722], ["N", 0.5, 0.0, 0.0722], ["N", 0.6667, 0.3333, 0.0722], ["N", 0.8333, 0.6667, 0.0722], ["N", 0.8333, 0.1667, 0.0722], ["Ga", 0.0, 0.5, 0.1159], ["Ga", 0.1667, 0.8333, 0.1159], ["Ga", 0.0, 0.0, 0.1159], ["Ga", 0.1667, 0.3333, 0.1159], ["Ga", 0.3333, 0.6667, 0.1159], ["Ga", 0.3333, 0.1667, 0.1159], ["Ga", 0.5, 0.5, 0.1159], ["Ga", 0.6667, 0.8333, 0.1159], ["Ga", 0.5, 0.0, 0.1159], ["Ga", 0.6667, 0.3333, 0.1159], ["Ga", 0.8333, 0.6667, 0.1159], ["Ga", 0.8333, 0.1667, 0.1159], ["N", 0.1667, 0.6667, 0.1302], ["N", 0.3333, 1.0, 0.1302], ["N", 0.1667, 0.1667, 0.1302], ["N", 0.3333, 0.5, 0.1302], ["N", 0.5, 0.8333, 0.1302], ["N", 0.5, 0.3333, 0.1302], ["N", 0.6667, 0.6667, 0.1302], ["N", 0.8333, 1.0, 0.1302], ["N", 0.6667, 0.1667, 0.1302], ["N", 0.8333, 0.5, 0.1302], ["N", 0.0, 0.8333, 0.1302], ["N", 1.0, 0.3333, 0.1302], ["Ga", 0.1667, 0.6667, 0.1738], ["Ga", 0.3333, 1.0, 0.1738], ["Ga", 0.1667, 0.1667, 0.1738], ["Ga", 0.3333, 0.5, 0.1738], ["Ga", 0.5, 0.8333, 0.1738], ["Ga", 0.5, 0.3333, 0.1738], ["Ga", 0.6667, 0.6667, 0.1738], ["Ga", 0.8333, 1.0, 0.1738], ["Ga", 0.6667, 0.1667, 0.1738], ["Ga", 0.8333, 0.5, 0.1738], ["Ga", 0.0, 0.8333, 0.1738], ["Ga", 1.0, 0.3333, 0.1738], ["N", 0.0, 0.5, 0.1881], ["N", 0.1667, 0.8333, 0.1881], ["N", 0.0, 0.0, 0.1881], ["N", 0.1667, 0.3333, 0.1881], ["N", 0.3333, 0.6667, 0.1881], ["N", 0.3333, 0.1667, 0.1881], ["N", 0.5, 0.5, 0.1881], ["N", 0.6667, 0.8333, 0.1881], ["N", 0.5, 0.0, 0.1881], ["N", 0.6667, 0.3333, 0.1881], ["N", 0.8333, 0.6667, 0.1881], ["N", 0.8333, 0.1667, 0.1881], ["Ga", 0.0, 0.5, 0.2317], ["Ga", 0.1667, 0.8333, 0.2317], ["Ga", 0.0, 0.0, 0.2317], ["Ga", 0.1667, 0.3333, 0.2317], ["Ga", 0.3333, 0.6667, 0.2317], ["Ga", 0.3333, 0.1667, 0.2317], ["Ga", 0.5, 0.5, 0.2317], ["Ga", 0.6667, 0.8333, 0.2317], ["Ga", 0.5, 0.0, 0.2317], ["Ga", 0.6667, 0.3333, 0.2317], ["Ga", 0.8333, 0.6667, 0.2317], ["Ga", 0.8333, 0.1667, 0.2317], ["N", 0.1667, 0.6667, 0.246], ["N", 0.3333, 1.0, 0.246], ["N", 0.1667, 0.1667, 0.246], ["N", 0.3333, 0.5, 0.246], ["N", 0.5, 0.8333, 0.246], ["N", 0.5, 0.3333, 0.246], ["N", 0.6667, 0.6667, 0.246], ["N", 0.8333, 1.0, 0.246], ["N", 0.6667, 0.1667, 0.246], ["N", 0.8333, 0.5, 0.246], ["N", 0.0, 0.8333, 0.246], ["N", 1.0, 0.3333, 0.246], ["H", 0.3333, 1.0, 0.2688], ["H", 0.1667, 0.1667, 0.2688], ["H", 0.3333, 0.5, 0.2688], ["H", 0.5, 0.8333, 0.2688], ["H", 0.6667, 0.6667, 0.2688], ["H", 0.6667, 0.1667, 0.2688], ["H", 0.8333, 0.5, 0.2688], ["H", 0.0, 0.8333, 0.2688], ["H", 1.0, 0.3333, 0.2688], ["O", 0.8388, 0.1601, 0.6647], ["O", 0.6644, 0.9727, 0.7269], ["O", 0.633, 0.2716, 0.7287], ["Hf", 0.3324, 0.4901, 0.6865], ["O", 0.1506, 0.2196, 0.905], ["N", 0.3836, 0.8476, 0.8278], ["Hf", 0.9832, 0.2925, 0.6895], ["Hf", 0.8625, 0.337, 0.9359], ["O", 0.4369, 0.9919, 0.7681], ["Hf", 0.5215, 0.86, 0.6976], ["Hf", 0.8509, 0.1071, 0.7454], ["N", 0.8507, 0.1711, 0.9579], ["Ga", 0.7431, 0.1319, 0.8798], ["Ga", 0.6589, 0.6609, 0.6876], ["N", 0.3217, 0.683, 0.9571], ["O", 0.0219, 0.155, 0.7148], ["O", 0.5325, 0.337, 0.8546], ["Hf", 0.9754, 0.1206, 0.9342], ["Hf", 0.5211, 0.2006, 0.9332], ["Hf", 0.4175, 0.9344, 0.8697], ["N", 0.5092, 0.0061, 0.6721], ["O", 0.9603, 0.6221, 0.7104], ["O", 0.1629, 0.4874, 0.7169], ["Ga", 0.0641, 0.8513, 0.8486], ["O", 0.8775, 0.9311, 0.9091], ["Hf", 0.0839, 0.2823, 0.8668], ["O", 0.2481, 0.9917, 0.8531], ["N", 0.132, 0.7785, 0.774], ["O", 0.6319, 0.8066, 0.6684], ["O", 0.0073, 0.9884, 0.9606], ["O", 0.6562, 0.3323, 0.6657], ["Hf", 0.1155, 0.445, 0.7634], ["O", 0.0155, 0.2475, 0.7741], ["Ga", 0.7961, 0.7857, 0.7551], ["O", 0.6111, 0.2102, 0.7964], ["O", 0.5955, 0.8343, 0.8062], ["O", 0.3212, 0.188, 0.7862], ["O", 0.4801, 0.6433, 0.7147], ["O", 0.1623, 0.9976, 0.9102], ["O", 0.0196, 0.4729, 0.6655], ["O", 0.1689, 0.3176, 0.6664], ["O", 0.3552, 0.5031, 0.9056], ["O", 0.6904, 0.3335, 0.9592], ["O", 0.0023, 0.4866, 0.965], ["Hf", 0.0042, 0.8451, 0.9292], ["Hf", 0.478, 0.8485, 0.9342], ["Ga", 0.4245, 0.6882, 0.8174], ["O", 0.2883, 0.3134, 0.8604], ["O", 0.6512, 0.5291, 0.7161], ["O", 0.6265, 0.8109, 0.9558], ["Hf", 0.256, 0.904, 0.7437], ["O", 0.9384, 0.9169, 0.8377], ["Ga", 0.6506, 0.6639, 0.9414], ["O", 0.582, 0.4158, 0.7677], ["O", 0.897, 0.9626, 0.7699], ["O", 0.3374, 0.3486, 0.7142], ["O", 0.4466, 0.3195, 0.9087], ["O", 0.4492, 0.4805, 0.8174], ["O", 0.1293, 0.4831, 0.8657], ["O", 0.1223, 0.7827, 0.666], ["Hf", 0.988, 0.5643, 0.8701], ["Hf", 0.1402, 0.6419, 0.692], ["O", 0.1138, 0.2326, 0.8227], ["O", 0.0462, 0.996, 0.6677], ["Hf", 0.802, 0.7899, 0.8735], ["O", 0.9265, 0.2361, 0.9018], ["O", 0.4996, 0.5197, 0.6639], ["O", 0.1126, 0.9429, 0.721], ["O", 0.3667, 0.209, 0.9595], ["Ga", 0.2182, 0.7538, 0.8072], ["O", 0.7693, 0.0907, 0.7889], ["Hf", 0.4882, 0.4906, 0.8679], ["O", 0.5006, 0.5091, 0.9599], ["Hf", 0.4825, 0.5021, 0.7455], ["O", 0.8113, 0.6867, 0.6631], ["N", 0.3156, 0.7734, 0.8999], ["O", 0.1491, 0.2957, 0.9598], ["Hf", 0.6744, 0.3194, 0.8341], ["N", 0.0529, 0.6882, 0.8313], ["O", 0.1147, 0.7871, 0.9575], ["Ga", 0.2982, 0.6108, 0.8849], ["O", 0.9476, 0.4818, 0.7682], ["O", 0.8443, 0.3807, 0.8585], ["O", 0.8803, 0.1301, 0.851], ["O", 0.6205, 0.6661, 0.7717], ["O", 0.6118, 0.102, 0.8469], ["Hf", 0.4829, 0.2042, 0.7644], ["O", 0.5959, 0.9536, 0.894], ["Hf", 0.521, 0.1822, 0.6901], ["Hf", 0.7883, 0.4772, 0.7364], ["O", 0.6718, 0.6441, 0.8442], ["O", 0.6943, 0.2408, 0.9074], ["O", 0.3607, 0.1186, 0.7249], ["O", 0.8187, 0.6899, 0.9562], ["O", 0.298, 0.4266, 0.768], ["Hf", 0.1951, 0.139, 0.701], ["O", 0.3153, 0.6556, 0.6672], ["O", 0.8439, 0.6513, 0.763], ["O", 0.7677, 0.5062, 0.8126], ["O", 0.8085, 0.8037, 0.714], ["N", 0.9472, 0.7371, 0.8843], ["Hf", 0.5643, 0.997, 0.8035], ["O", 0.0141, 0.5366, 0.9133], ["O", 0.4242, 0.6326, 0.8559], ["O", 0.4264, 0.0839, 0.897], ["O", 0.2447, 0.5975, 0.7959], ["O", 0.3427, 0.1683, 0.6683], ["O", 0.4936, 0.0167, 0.9561], ["Ga", 0.2904, 0.3198, 0.803], ["Hf", 0.9259, 0.0742, 0.8098], ["Hf", 0.3286, 0.3647, 0.9371], ["O", 0.3101, 0.7952, 0.7162], ["Ga", 0.1459, 0.6413, 0.9435], ["O", 0.8819, 0.2883, 0.7261], ["Hf", 0.2901, 0.1479, 0.8829], ["Ga", 0.6382, 0.5647, 0.8046], ["O", 0.6402, 0.6431, 0.9006], ["Hf", 0.9712, 0.8105, 0.6909], ["Ga", 0.9558, 0.6306, 0.7917]]}, "structure_after_r2scan": {"lattice_angstrom": [[9.567, 5.524, 0.0], [-9.567, 5.524, 0.0], [0.0, 0.0, 44.828]], "sites_fractional": [["Ga", 0.0004, 0.495, 0.6248], ["Ga", 0.1643, 0.8299, 0.6254], ["Ga", 0.0044, 0.9995, 0.6271], ["Ga", 0.165, 0.3288, 0.6239], ["Ga", 0.333, 0.6677, 0.6249], ["Ga", 0.3347, 0.1662, 0.6268], ["Ga", 0.5021, 0.4997, 0.6235], ["Ga", 0.6641, 0.8303, 0.6271], ["Ga", 0.5021, 0.0013, 0.6302], ["Ga", 0.6679, 0.3329, 0.6255], ["Ga", 0.8305, 0.666, 0.6233], ["Ga", 0.8299, 0.1615, 0.6247], ["N", 0.1658, 0.6643, 0.6111], ["N", 0.3334, 0.9979, 0.6132], ["N", 0.1685, 0.1646, 0.6116], ["N", 0.3316, 0.4989, 0.6115], ["N", 0.5, 0.8351, 0.6125], ["N", 0.4994, 0.3318, 0.6112], ["N", 0.6647, 0.6673, 0.6101], ["N", 0.8343, 0.9942, 0.6127], ["N", 0.6647, 0.1641, 0.6115], ["N", 0.8356, 0.5, 0.6117], ["N", 0.0005, 0.833, 0.6111], ["N", 0.9994, 0.329, 0.6105], ["Ga", 0.1666, 0.6666, 0.5678], ["Ga", 0.3343, 0.9999, 0.5691], ["Ga", 0.167, 0.1658, 0.568], ["Ga", 0.3329, 0.5001, 0.5678], ["Ga", 0.5006, 0.8348, 0.5688], ["Ga", 0.4997, 0.3326, 0.5679], ["Ga", 0.6664, 0.6676, 0.5673], ["Ga", 0.8336, 0.9986, 0.5687], ["Ga", 0.6656, 0.1656, 0.5684], ["Ga", 0.8335, 0.4996, 0.5679], ["Ga", 0.0006, 0.834, 0.5679], ["Ga", 0.9997, 0.3326, 0.5675], ["N", 0.0, 0.5, 0.5537], ["N", 0.1667, 0.8333, 0.5537], ["N", 0.0, 0.0, 0.5537], ["N", 0.1667, 0.3333, 0.5537], ["N", 0.3333, 0.6667, 0.5537], ["N", 0.3333, 0.1667, 0.5537], ["N", 0.5, 0.5, 0.5537], ["N", 0.6667, 0.8333, 0.5537], ["N", 0.5, 0.0, 0.5537], ["N", 0.6667, 0.3333, 0.5537], ["N", 0.8333, 0.6667, 0.5537], ["N", 0.8333, 0.1667, 0.5537], ["Ga", 0.0, 0.5, 0.51], ["Ga", 0.1667, 0.8333, 0.51], ["Ga", 0.0, 0.0, 0.51], ["Ga", 0.1667, 0.3333, 0.51], ["Ga", 0.3333, 0.6667, 0.51], ["Ga", 0.3333, 0.1667, 0.51], ["Ga", 0.5, 0.5, 0.51], ["Ga", 0.6667, 0.8333, 0.51], ["Ga", 0.5, 0.0, 0.51], ["Ga", 0.6667, 0.3333, 0.51], ["Ga", 0.8333, 0.6667, 0.51], ["Ga", 0.8333, 0.1667, 0.51], ["N", 0.1667, 0.6667, 0.4957], ["N", 0.3333, 1.0, 0.4957], ["N", 0.1667, 0.1667, 0.4957], ["N", 0.3333, 0.5, 0.4957], ["N", 0.5, 0.8333, 0.4957], ["N", 0.5, 0.3333, 0.4957], ["N", 0.6667, 0.6667, 0.4957], ["N", 0.8333, 1.0, 0.4957], ["N", 0.6667, 0.1667, 0.4957], ["N", 0.8333, 0.5, 0.4957], ["N", 0.0, 0.8333, 0.4957], ["N", 1.0, 0.3333, 0.4957], ["Ga", 0.1667, 0.6667, 0.4521], ["Ga", 0.3333, 1.0, 0.4521], ["Ga", 0.1667, 0.1667, 0.4521], ["Ga", 0.3333, 0.5, 0.4521], ["Ga", 0.5, 0.8333, 0.4521], ["Ga", 0.5, 0.3333, 0.4521], ["Ga", 0.6667, 0.6667, 0.4521], ["Ga", 0.8333, 1.0, 0.4521], ["Ga", 0.6667, 0.1667, 0.4521], ["Ga", 0.8333, 0.5, 0.4521], ["Ga", 0.0, 0.8333, 0.4521], ["Ga", 1.0, 0.3333, 0.4521], ["N", 0.0, 0.5, 0.4378], ["N", 0.1667, 0.8333, 0.4378], ["N", 0.0, 0.0, 0.4378], ["N", 0.1667, 0.3333, 0.4378], ["N", 0.3333, 0.6667, 0.4378], ["N", 0.3333, 0.1667, 0.4378], ["N", 0.5, 0.5, 0.4378], ["N", 0.6667, 0.8333, 0.4378], ["N", 0.5, 0.0, 0.4378], ["N", 0.6667, 0.3333, 0.4378], ["N", 0.8333, 0.6667, 0.4378], ["N", 0.8333, 0.1667, 0.4378], ["Ga", 0.0, 0.5, 0.3942], ["Ga", 0.1667, 0.8333, 0.3942], ["Ga", 0.0, 0.0, 0.3942], ["Ga", 0.1667, 0.3333, 0.3942], ["Ga", 0.3333, 0.6667, 0.3942], ["Ga", 0.3333, 0.1667, 0.3942], ["Ga", 0.5, 0.5, 0.3942], ["Ga", 0.6667, 0.8333, 0.3942], ["Ga", 0.5, 0.0, 0.3942], ["Ga", 0.6667, 0.3333, 0.3942], ["Ga", 0.8333, 0.6667, 0.3942], ["Ga", 0.8333, 0.1667, 0.3942], ["N", 0.1667, 0.6667, 0.3799], ["N", 0.3333, 1.0, 0.3799], ["N", 0.1667, 0.1667, 0.3799], ["N", 0.3333, 0.5, 0.3799], ["N", 0.5, 0.8333, 0.3799], ["N", 0.5, 0.3333, 0.3799], ["N", 0.6667, 0.6667, 0.3799], ["N", 0.8333, 1.0, 0.3799], ["N", 0.6667, 0.1667, 0.3799], ["N", 0.8333, 0.5, 0.3799], ["N", 0.0, 0.8333, 0.3799], ["N", 1.0, 0.3333, 0.3799], ["H", 0.3333, 1.0, 0.3571], ["H", 0.1667, 0.1667, 0.3571], ["H", 0.3333, 0.5, 0.3571], ["H", 0.5, 0.8333, 0.3571], ["H", 0.6667, 0.6667, 0.3571], ["H", 0.6667, 0.1667, 0.3571], ["H", 0.8333, 0.5, 0.3571], ["H", 0.0, 0.8333, 0.3571], ["H", 1.0, 0.3333, 0.3571], ["Ga", 0.0017, 0.5003, 0.0048], ["Ga", 0.1624, 0.8296, 0.9991], ["Ga", 0.0016, 0.9997, 0.0017], ["Ga", 0.1615, 0.3311, 0.0011], ["Ga", 0.3324, 0.6691, 0.9983], ["Ga", 0.3355, 0.1721, 0.9996], ["Ga", 0.5015, 0.5026, 0.0019], ["Ga", 0.6641, 0.8359, 0.999], ["Ga", 0.4999, 0.0055, 0.9994], ["Ga", 0.6726, 0.3384, 0.0006], ["Ga", 0.8342, 0.6715, 0.9983], ["Ga", 0.8353, 0.1676, 0.9988], ["N", 0.1691, 0.6705, 0.0156], ["N", 0.3303, 0.0007, 0.0125], ["N", 0.1686, 0.1674, 0.0149], ["N", 0.3318, 0.5004, 0.0138], ["N", 0.5006, 0.8386, 0.0136], ["N", 0.5046, 0.3368, 0.0147], ["N", 0.6678, 0.6713, 0.0138], ["N", 0.8321, 0.9986, 0.0138], ["N", 0.6676, 0.1684, 0.014], ["N", 0.8341, 0.5067, 0.0146], ["N", 0.9996, 0.8323, 0.0145], ["N", 0.9987, 0.3306, 0.0163], ["Ga", 0.1681, 0.6682, 0.0583], ["Ga", 0.3326, 0.9997, 0.0571], ["Ga", 0.1673, 0.1669, 0.0581], ["Ga", 0.3325, 0.5003, 0.0576], ["Ga", 0.5001, 0.8341, 0.0573], ["Ga", 0.5007, 0.3336, 0.058], ["Ga", 0.6676, 0.668, 0.0576], ["Ga", 0.8326, 0.9997, 0.0575], ["Ga", 0.667, 0.1666, 0.0576], ["Ga", 0.8327, 0.5014, 0.0581], ["Ga", 0.9999, 0.8325, 0.0578], ["Ga", 0.9997, 0.3319, 0.0588], ["N", 0.0, 0.5, 0.0722], ["N", 0.1667, 0.8333, 0.0722], ["N", 0.0, 0.0, 0.0722], ["N", 0.1667, 0.3333, 0.0722], ["N", 0.3333, 0.6667, 0.0722], ["N", 0.3333, 0.1667, 0.0722], ["N", 0.5, 0.5, 0.0722], ["N", 0.6667, 0.8333, 0.0722], ["N", 0.5, 0.0, 0.0722], ["N", 0.6667, 0.3333, 0.0722], ["N", 0.8333, 0.6667, 0.0722], ["N", 0.8333, 0.1667, 0.0722], ["Ga", 0.0, 0.5, 0.1159], ["Ga", 0.1667, 0.8333, 0.1159], ["Ga", 0.0, 0.0, 0.1159], ["Ga", 0.1667, 0.3333, 0.1159], ["Ga", 0.3333, 0.6667, 0.1159], ["Ga", 0.3333, 0.1667, 0.1159], ["Ga", 0.5, 0.5, 0.1159], ["Ga", 0.6667, 0.8333, 0.1159], ["Ga", 0.5, 0.0, 0.1159], ["Ga", 0.6667, 0.3333, 0.1159], ["Ga", 0.8333, 0.6667, 0.1159], ["Ga", 0.8333, 0.1667, 0.1159], ["N", 0.1667, 0.6667, 0.1302], ["N", 0.3333, 1.0, 0.1302], ["N", 0.1667, 0.1667, 0.1302], ["N", 0.3333, 0.5, 0.1302], ["N", 0.5, 0.8333, 0.1302], ["N", 0.5, 0.3333, 0.1302], ["N", 0.6667, 0.6667, 0.1302], ["N", 0.8333, 1.0, 0.1302], ["N", 0.6667, 0.1667, 0.1302], ["N", 0.8333, 0.5, 0.1302], ["N", 0.0, 0.8333, 0.1302], ["N", 1.0, 0.3333, 0.1302], ["Ga", 0.1667, 0.6667, 0.1738], ["Ga", 0.3333, 1.0, 0.1738], ["Ga", 0.1667, 0.1667, 0.1738], ["Ga", 0.3333, 0.5, 0.1738], ["Ga", 0.5, 0.8333, 0.1738], ["Ga", 0.5, 0.3333, 0.1738], ["Ga", 0.6667, 0.6667, 0.1738], ["Ga", 0.8333, 1.0, 0.1738], ["Ga", 0.6667, 0.1667, 0.1738], ["Ga", 0.8333, 0.5, 0.1738], ["Ga", 0.0, 0.8333, 0.1738], ["Ga", 1.0, 0.3333, 0.1738], ["N", 0.0, 0.5, 0.1881], ["N", 0.1667, 0.8333, 0.1881], ["N", 0.0, 0.0, 0.1881], ["N", 0.1667, 0.3333, 0.1881], ["N", 0.3333, 0.6667, 0.1881], ["N", 0.3333, 0.1667, 0.1881], ["N", 0.5, 0.5, 0.1881], ["N", 0.6667, 0.8333, 0.1881], ["N", 0.5, 0.0, 0.1881], ["N", 0.6667, 0.3333, 0.1881], ["N", 0.8333, 0.6667, 0.1881], ["N", 0.8333, 0.1667, 0.1881], ["Ga", 0.0, 0.5, 0.2317], ["Ga", 0.1667, 0.8333, 0.2317], ["Ga", 0.0, 0.0, 0.2317], ["Ga", 0.1667, 0.3333, 0.2317], ["Ga", 0.3333, 0.6667, 0.2317], ["Ga", 0.3333, 0.1667, 0.2317], ["Ga", 0.5, 0.5, 0.2317], ["Ga", 0.6667, 0.8333, 0.2317], ["Ga", 0.5, 0.0, 0.2317], ["Ga", 0.6667, 0.3333, 0.2317], ["Ga", 0.8333, 0.6667, 0.2317], ["Ga", 0.8333, 0.1667, 0.2317], ["N", 0.1667, 0.6667, 0.246], ["N", 0.3333, 1.0, 0.246], ["N", 0.1667, 0.1667, 0.246], ["N", 0.3333, 0.5, 0.246], ["N", 0.5, 0.8333, 0.246], ["N", 0.5, 0.3333, 0.246], ["N", 0.6667, 0.6667, 0.246], ["N", 0.8333, 1.0, 0.246], ["N", 0.6667, 0.1667, 0.246], ["N", 0.8333, 0.5, 0.246], ["N", 0.0, 0.8333, 0.246], ["N", 1.0, 0.3333, 0.246], ["H", 0.3333, 1.0, 0.2688], ["H", 0.1667, 0.1667, 0.2688], ["H", 0.3333, 0.5, 0.2688], ["H", 0.5, 0.8333, 0.2688], ["H", 0.6667, 0.6667, 0.2688], ["H", 0.6667, 0.1667, 0.2688], ["H", 0.8333, 0.5, 0.2688], ["H", 0.0, 0.8333, 0.2688], ["H", 1.0, 0.3333, 0.2688], ["O", 0.8451, 0.1627, 0.6647], ["O", 0.6657, 0.9754, 0.7276], ["O", 0.6364, 0.2788, 0.7292], ["Hf", 0.3354, 0.4941, 0.6871], ["O", 0.1583, 0.2286, 0.9044], ["N", 0.3911, 0.8545, 0.8279], ["Hf", 0.987, 0.2961, 0.6897], ["Hf", 0.8693, 0.3445, 0.9356], ["O", 0.4417, 0.9992, 0.7684], ["Hf", 0.5246, 0.8637, 0.698], ["Hf", 0.8546, 0.1128, 0.7456], ["N", 0.8574, 0.1775, 0.9575], ["Ga", 0.7502, 0.1406, 0.8797], ["Ga", 0.6625, 0.6657, 0.6878], ["N", 0.328, 0.6923, 0.9573], ["O", 0.0266, 0.1602, 0.7151], ["O", 0.544, 0.351, 0.8539], ["Hf", 0.9834, 0.1275, 0.9338], ["Hf", 0.528, 0.2088, 0.9326], ["Hf", 0.4239, 0.943, 0.8694], ["N", 0.5113, 0.0107, 0.6727], ["O", 0.9645, 0.6271, 0.7104], ["O", 0.1658, 0.4908, 0.7171], ["Ga", 0.0705, 0.858, 0.8478], ["O", 0.8842, 0.9378, 0.9093], ["Hf", 0.0914, 0.2926, 0.8667], ["O", 0.2538, 0.9972, 0.8538], ["N", 0.1392, 0.7844, 0.7738], ["O", 0.6343, 0.8102, 0.6685], ["O", 0.0115, 0.995, 0.9607], ["O", 0.6581, 0.3343, 0.6656], ["Hf", 0.1242, 0.4528, 0.764], ["O", 0.019, 0.255, 0.7741], ["Ga", 0.803, 0.7942, 0.7551], ["O", 0.6196, 0.2186, 0.7963], ["O", 0.6049, 0.8437, 0.8066], ["O", 0.3331, 0.2001, 0.7891], ["O", 0.4838, 0.6484, 0.715], ["O", 0.1705, 0.0088, 0.9113], ["O", 0.024, 0.4766, 0.6656], ["O", 0.1737, 0.3217, 0.6665], ["O", 0.3627, 0.5118, 0.9058], ["O", 0.6972, 0.3392, 0.9592], ["O", 0.01, 0.4916, 0.9648], ["Hf", 0.0114, 0.8521, 0.9288], ["Hf", 0.4858, 0.8577, 0.9341], ["Ga", 0.4354, 0.6938, 0.8176], ["O", 0.2969, 0.3231, 0.8596], ["O", 0.6552, 0.5344, 0.7162], ["O", 0.6305, 0.8157, 0.9562], ["Hf", 0.2627, 0.9096, 0.7438], ["O", 0.9471, 0.9266, 0.8373], ["Ga", 0.6566, 0.6705, 0.9413], ["O", 0.5869, 0.4235, 0.7682], ["O", 0.9042, 0.9706, 0.7701], ["O", 0.3417, 0.3545, 0.7148], ["O", 0.4536, 0.3272, 0.9084], ["O", 0.4576, 0.4985, 0.8174], ["O", 0.1385, 0.4931, 0.8659], ["O", 0.1263, 0.786, 0.6661], ["Hf", 0.9965, 0.5725, 0.8696], ["Hf", 0.1439, 0.6459, 0.6925], ["O", 0.119, 0.245, 0.8228], ["O", 0.0498, 0.0002, 0.6678], ["Hf", 0.8114, 0.8012, 0.8732], ["O", 0.9353, 0.2464, 0.9019], ["O", 0.5021, 0.5236, 0.6642], ["O", 0.118, 0.9466, 0.7208], ["O", 0.3738, 0.2158, 0.9595], ["Ga", 0.2271, 0.76, 0.8069], ["O", 0.7749, 0.0983, 0.7889], ["Hf", 0.498, 0.5016, 0.868], ["O", 0.5068, 0.5149, 0.9599], ["Hf", 0.4884, 0.5097, 0.746], ["O", 0.8147, 0.6913, 0.6632], ["N", 0.3236, 0.7833, 0.9003], ["O", 0.1565, 0.301, 0.9599], ["Hf", 0.6829, 0.328, 0.8338], ["N", 0.0607, 0.6954, 0.8308], ["O", 0.1191, 0.7929, 0.9578], ["Ga", 0.3071, 0.6212, 0.8851], ["O", 0.9544, 0.488, 0.7681], ["O", 0.8538, 0.389, 0.8581], ["O", 0.8865, 0.1376, 0.8512], ["O", 0.6279, 0.675, 0.7717], ["O", 0.6177, 0.1097, 0.8471], ["Hf", 0.4876, 0.2114, 0.7653], ["O", 0.6034, 0.9633, 0.8946], ["Hf", 0.5241, 0.1881, 0.6907], ["Hf", 0.7935, 0.4837, 0.7368], ["O", 0.6817, 0.6534, 0.8443], ["O", 0.7012, 0.2498, 0.907], ["O", 0.3642, 0.1266, 0.7259], ["O", 0.8239, 0.6973, 0.9566], ["O", 0.3034, 0.4304, 0.7685], ["Hf", 0.1992, 0.1446, 0.7015], ["O", 0.3181, 0.659, 0.6672], ["O", 0.8513, 0.6598, 0.7628], ["O", 0.7757, 0.5147, 0.8125], ["O", 0.8137, 0.8101, 0.7141], ["N", 0.956, 0.7471, 0.8842], ["Hf", 0.5705, 0.0049, 0.8034], ["O", 0.0204, 0.5469, 0.9131], ["O", 0.436, 0.6454, 0.8568], ["O", 0.4322, 0.0923, 0.8969], ["O", 0.2518, 0.6027, 0.7963], ["O", 0.3463, 0.1731, 0.6686], ["O", 0.4999, 0.0243, 0.9562], ["Ga", 0.2998, 0.3315, 0.8049], ["Hf", 0.9328, 0.0845, 0.8097], ["Hf", 0.3354, 0.3715, 0.9366], ["O", 0.3143, 0.7975, 0.7167], ["Ga", 0.1527, 0.6489, 0.9432], ["O", 0.8813, 0.2896, 0.7255], ["Hf", 0.2956, 0.1549, 0.8827], ["Ga", 0.6471, 0.5746, 0.8047], ["O", 0.6495, 0.6523, 0.9007], ["Hf", 0.9754, 0.8153, 0.691], ["Ga", 0.9633, 0.6378, 0.7914]]}, "definitions": "The barrier for holes is the channel's valence edge less the insulator's, and that for electrons is the insulator's conduction edge less the channel's. By our own rule, the glass's valence edge passes over one filled level for every 20 anions, which in oxides usually puts it 0.2 to 0.7 eV under the highest, and with nitrogen can put it further. Its conduction edge passes over up to as many empty levels that are spread over fewer than ten atoms.", "run_times": ["r²SCAN and HSE06 on the channel's crystal (4 atoms): 11 s on 16 vCPUs (Intel Xeon).", "melt, quench and vibrations of the glass with PET-MAD, 6 runs (102 atoms): 1,981 to 2,552 s each on 4 vCPUs (AMD EPYC).", "r²SCAN relaxation of the glass in the DFT code, 6 runs (102 atoms): 230 to 634 s each on 16 vCPUs (AMD EPYC, Intel Xeon).", "levels of the glass in the DFT code, once with HSE06 and twice with dielectric-dependent PBE0, 6 runs (102 atoms): 392 to 996 s each on 16 vCPUs (AMD EPYC, Intel Xeon).", "melt and quench of the insulator on the channel with PET-MAD, 10 runs (287 atoms): 788 to 1,872 s each on 16 vCPUs (AMD EPYC, Intel Xeon).", "r²SCAN relaxation of the stack in the DFT code, 10 runs (377 atoms): 470 to 1,149 s each on 16 vCPUs (AMD EPYC, Intel Xeon)."]}